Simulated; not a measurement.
{"formula": "EuAuSb", "space_group": "P6_3/mmc", "property": "sound speeds, the Debye temperature, and rough estimates of the thermal conductivity", "method": {"name": "Christoffel's equation for sound, starting from the crystal as relaxed in r²SCAN+rVV10", "program": "dft", "run_in": "r²SCAN+rVV10", "by_quantity": ["Debye temperature, longitudinal speed of sound, transverse speed of sound: r²SCAN+rVV10, from the elastic constants"], "in_general": "The elastic constants, from strained cells in the ground state's own method, give the speeds and the Debye temperature. Cahill's model gives the conductivity of a glass, and Slack's formula a rough one for the crystal, with no scattering calculated and the anharmonicity guessed from Poisson's ratio. In our test on 51 measured crystals, with r²SCAN's elastic constants, Slack's was typically off by a factor of 2.6, either way. The ground state's own program gives the stresses. Our own scripts fit the elastic constants to them, and apply the published formulas."}, "values": {"longitudinal_sound_speed_of_a_polycrystal_in_km/s": 3.21, "shear_sound_speed_of_a_polycrystal_in_km/s": 1.78, "Debye_mean_of_the_sound_speeds_in_km/s": 1.96, "highest_sound_speed_in_any_direction_in_km/s": 3.73, "lowest_sound_speed_in_any_direction_in_km/s": 1.71, "acoustic_impedance_of_a_polycrystal_in_MRayl": 31.9, "Debye_temperature_from_the_elastic_constants_in_K": 196, "least_lattice_thermal_conductivity_at_300_K_by_Cahill's_model_in_W/(m_K)": 0.41, "lattice_thermal_conductivity_at_300_K_by_Slack's_formula_in_W/(m_K)": null}, "structure": {"cell": {"a": 4.681, "c": 8.296}, "sites": [["Eu", "2a", 0, 0, 0], ["Au", "2c", "1/3", "2/3", 0.25], ["Sb", "2d", "1/3", "2/3", 0.75]], "relaxed_in": "r²SCAN+rVV10", "starting_structure": "a measured one from the Crystallography Open Database"}, "notes_on_the_results": {"notes": ["Sound, from the elastic constants by the DFT code's r²SCAN+rVV10: in a polycrystal 3.21 km/s lengthwise and 1.78 in shear, from a bulk modulus of 60.5 GPa, a shear modulus of 31.4 GPa and a density of 9.93 g/cm³. Its acoustic impedance is 31.9 MRayl.", "The three waves' speeds in km/s are 3.73, 1.85 and 1.72 along a; 2.52, 1.72 and 1.72 along c. Over all directions they range from 1.71 to 3.73.", "Debye temperature: 196 K, from a mean speed of 1.96 km/s, which is over the single crystal's directions and weights the slowest waves most.", "Cahill's model gives 0.41 W/(m K) at 300 K for the conductivity that its lattice would have as a glass, which is roughly the least that it could have.", "In r²SCAN+rVV10 it is a metal, whose electrons carry and scatter heat, so Slack's estimate is left out."]}, "run_times": {"this_calculation": ["r²SCAN+rVV10 relaxation in a fixed cell for the elastic constants, 5 runs (6 atoms, 1,800 k-points, spin-polarised): from 28 s (1 step) to 9.8 min (5 steps) on 16 vCPUs, summing to 21 min."]}}